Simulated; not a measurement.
{"formula": "Ba3SnN", "space_group": "Pm-3m", "property": "magnetic ground state among collinear orders", "method": {"name": "r²SCAN+rVV10", "program": "dft", "known_error": "On metals with no moment on V to Ni or in an f shell in our tests, it told rightly whether a magnet has a net moment or is an antiferromagnet in 4 of 7, gave moments to 7 of 18 that have no magnetic order, and made weak magnets' moments several times too large. Its competing phases and elements may have used any of our builds. Put on one zero, their energies agreed within 0.13 meV per atom in nine of ten, but about one magnetic run in fifty ended in another state."}, "notes": ["The moments are spins alone, and a site's is that within a sphere whose radius is about 0.4 of its atom's shortest bond.", "The values with spin–orbit coupling rest on a further run, with no atom moved and the spins started along c. All the others leave it out."], "caution": "Some of these results are doubtful; see the notes after them.", "values": {"magnetic_order": "ferromagnetic", "kind_of_order_is_decided_in_this_method": false, "net_moment_μB_per_formula_unit": 0.78, "magnetisation_T": 0.054, "site_moments_μB": {"Sn": 0.24, "N": 0.33}, "spin_polarisation_at_fermi_level_percent": -72, "with_spin_orbit": {"sizes_of_spin_moments_μB": {"Sn": 0.2, "N": 0.31}, "net_spin_moment_μB_per_formula_unit": 0.68}, "without_it_on_the_same_k_points": {"sizes_of_spin_moments_μB": {"Sn": 0.31, "N": 0.32}, "net_spin_moment_μB_per_formula_unit": 0.9}, "list_of_orders": [{"order": "parallel spins (no moment on Sn)", "energy_meV_per_magnetic_atom": 0}, {"order": "spins opposed in 1/3 of the N–N pairs at 5.50 Å (no moment on Sn)", "energy_meV_per_magnetic_atom": 4.7}, {"order": "no moments", "energy_meV_per_magnetic_atom": 8.1}]}, "structure": {"cell": {"a": 5.499}, "sites": [["Ba", "3c", 0, 0.5, 0.5], ["Sn", "1a", 0, 0, 0], ["N", "1b", 0.5, 0.5, 0.5]], "relaxed_in": "r²SCAN+rVV10", "starting_structure": "a calculated one from the Alexandria database"}, "ground_state": {"method": "r²SCAN+rVV10", "program": "dft", "energy_above_hull_meV_per_atom": 68}, "notes_on_the_results": {"notes": ["By their coarse meshes of k-points, the list's energies can be several meV off.", "The polarisation is averaged over about 0.1 eV, and is negative since it favours the minority spin.", "Another structure of this formula, one from Alexandria in space group P6_3/mmc, lies 54 meV per atom below the crystal.", "The magnetic order is undecided, since the lowest states are too close to rank with confidence. One of them has opposed spins and no net moment, and the values are for another. DFT often gives a metal weak moments that the real one lacks, so this one's may not be real.", "This is the lowest state found from six collinear starts. The list's distances and energies, per Sn or N atom, are from rougher runs with fewer k-points, on the structure relaxed from parallel spins. With the two compared states relaxed and with the full k-points, the best other state lies 0.1 meV per Sn or N atom higher."]}}